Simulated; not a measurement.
{"formula": "LaIr4Zn", "space_group": "P-6m2", "property": "Mössbauer parameters", "of": {"nucleus": "193Ir"}, "method": {"name": "r²SCAN", "program": "dft", "known_error": "These runs use's own PAW data, which differ from the ground state's."}, "notes": ["Spin–orbit coupling is left out, which can move the gradients at and beside Ir. In our tests it moved some heavy elements' by next to nothing, and Bi's in Bi₂Se₃ by over half."], "structure": {"cell": {"a": 5.371, "c": 4.218}, "sites": [["La", "1a", 0, 0, 0], ["Ir", "1c", "1/3", "2/3", 0], ["Ir", "3k", 0.501, 0.499, 0.5], ["Zn", "1e", "2/3", "1/3", 0]], "relaxed_in": "r²SCAN", "starting_structure": "a guess, made by putting other elements into another crystal's structure, and relaxing or resizing it with learned potentials"}, "values": {"sites": {"Ir1": {"isomer_shift_mm_per_s": 1.36, "quadrupole_splitting_mm_per_s": -3.64, "Vzz_1e21_V_per_m2": -23.6, "asymmetry": 0, "Vzz_axis": "along c"}, "Ir2": {"isomer_shift_mm_per_s": 0.75, "quadrupole_splitting_mm_per_s": -3.48, "Vzz_1e21_V_per_m2": -22.3, "asymmetry": 0.24, "Vzz_axis": "at right angles to c"}}, "mean_isomer_shift_mm_per_s": 0.9}, "ground_state": {"method": "r²SCAN", "program": "dft", "energy_above_hull_meV_per_atom": 0, "magnetic_order": "none"}, "notes_on_the_results": {"notes": ["The parameters are for atoms at rest. Velocities are for the γ ray of 73 keV. The splitting has the sign of eQVzz, for the ground level's tabulated quadrupole moment Q of +751 mb (Stone, IAEA, INDC(NDS)-0833, 2021). A site's number counts its element's sites in the structure's order.", "By Löwdin's projections in the DFT code, Ir1's d orbitals hold 7.89 electrons, and dxy + dx²−y² − (dxz + dyz)/2 − dz² is +0.29, with z along the axis of Vzz; Ir2's d orbitals hold 8.03 electrons, and dxy + dx²−y² − (dxz + dyz)/2 − dz² is +0.22, with z along the axis of Vzz. These counts move charge from anions to cations, so they compare only between sites with like neighbours, and to about 0.03 electron. A positive imbalance makes Vzz more positive, but uneven p orbitals, which aren't counted, often outweigh it.", "The isomer shift is against Ir metal, from the density at the nucleus by a straight line that is fitted to the measured shifts of 7 sites. So few sites make the known error itself unsure, and five of them are complex ions, which we calculated in salts of our own choice."]}, "run_times": {"this_property": ["r²SCAN single point with electric field gradients (6 atoms, 4,275 k-points): 62 s on 4 vCPUs (Intel Xeon).", "r²SCAN single point with electric field gradients on a coarser k-mesh as a check (6 atoms, 2,160 k-points): 56 s on 4 vCPUs (Intel Xeon).", "r²SCAN single point (6 atoms, 972 k-points): 24 s on 4 vCPUs (AMD EPYC).", "Together these used 9.5 vCPU-minutes."]}}